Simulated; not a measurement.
{"formula": "ZrAuSn2", "space_group": "P4/nmm", "property": "plasma frequency and Fermi velocity", "method": {"name": "r²SCAN", "program": "The DFT code and BoltzTraP2 26.3.1", "known_error": "In our tests on 28 metals, its plasma frequencies missed the measured ones by 13% in the median and were mostly too high, most of all in the magnets Fe and FeSn, at 1.7 and 2.6 times the measured."}, "notes": ["BoltzTraP2 interpolated the bands from 1904 irreducible k-points. The sums over the Fermi surface are at 300 K, without spin–orbit coupling. The plasma frequency is Drude's, unscreened. All electrons are taken to have one mean free path λ, which isn't calculated. Correlations that make electrons heavier are left out.", "The remaining notes are on the crystal's structure and ground state.", "r²SCAN puts grey tin, the reference for Sn, about 0.1 eV per atom too far below white tin, the metal (against the real difference in Mehl et al., arXiv:2010.07168). So a metal's formation energy can be about 0.1 eV too high for each Sn atom, as our fit to measured intermetallics also finds, with a wide scatter. That changes its energy above the hull only where elemental Sn is a competing phase."], "values": {"plasma_frequency_eV": 4.14, "rms_fermi_velocity_1e5_m_per_s": 5.66, "resistivity_times_mean_free_path_1e-16_ohm_m2": 17.1, "lowest_plasma_frequency_eV": 3.63, "highest_plasma_frequency_eV": 4.37, "resistivity_times_mean_free_path_along_best_axis_1e-16_ohm_m2": 15.5, "resistivity_times_mean_free_path_along_worst_axis_1e-16_ohm_m2": 21.4}, "structure": {"origin_choice": 2, "cell": {"a": 4.225, "c": 9.636}, "sites": [["Zr", "2c", 0.25, 0.25, 0.2593], ["Au", "2a", 0.75, 0.25, 0], ["Sn", "2b", 0.75, 0.25, 0.5], ["Sn", "2c", 0.25, 0.25, 0.8023]], "relaxed_in": "r²SCAN", "starting_structure": "a calculated one from the Open Quantum Materials Database"}, "ground_state": {"method": "r²SCAN", "program": "dft", "energy_above_hull_meV_per_atom": 59, "magnetic_order": "none"}, "notes_on_the_results": {"notes": ["The plasma frequency is 4.37 eV in the ab plane and 3.63 along c, with a root mean square of 4.14. On their own k-mesh, these sums have 0.44 states per eV and atom at the Fermi level.", "The resistivity times λ is 15.5 × 10⁻¹⁶ Ω m² in the ab plane and 21.4 along c, with a harmonic mean of 17.1."]}, "run_times": {"this_property": ["r²SCAN single point with band energies, 2 runs (8 atoms, 256 k-points): 13 s (bands at 56 k-points) and 15 s (bands at 126 k-points) on 4 vCPUs (AMD EPYC).", "r²SCAN single point with band energies, 8 runs (8 atoms, 256 k-points): from 10 s (bands at 300 k-points) to 20 s (bands at 952 k-points) on 16 vCPUs (AMD EPYC), summing to 1.9 min.", "BoltzTraP2, band interpolation and Boltzmann transport, 5 runs (8 atoms, 5 bands): from 3 s (56 irreducible k-points) to 27 s (1,904 irreducible k-points) on 4 vCPUs (Intel Xeon), summing to 46 s.", "Together these used 35 vCPU-minutes."]}}